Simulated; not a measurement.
{"formula": "Ba2Sr6RhAu", "space_group": "Fm-3m", "property": "orbital make-up of the electronic states", "method": {"name": "r²SCAN, with Löwdin's projections of the states", "program": "our DFT code", "known_error": "In our tests on 61 crystals, our DFT code and VASP agreed within 0.05 eV on a centre and 1 point on a share nine times in ten, but another choice of orbitals often changes a share by 10 to 60% of itself, and typically moves a centre by 0.1 eV, or by 0.3 for an early metal's d and 0.7 for a metal's p."}, "notes": ["Our DFT code projects the states on free atoms' orbitals, made orthogonal by Löwdin's method, and our own script averages over energy, so counts and shares are approximate.", "A shell's centre is the mean energy of the middle 80% of its filled states, over all its element's atoms, and its marks are the means around their 10% and 90% points. Its count includes its share of the bonds, so a formally empty shell has one too.", "Energies are from the Fermi level, and states are counted down to −12 eV, or −17 for Ba 5p. A shell may have gaps between its marks, so its centre is a mean and needn't be a level. Weight in a distant band can pull a mark far out, and the centre too.", "Densities of states are of both spins, and are converged to about 5%, except beside narrow peaks and in dips. Those at the Fermi level are averaged over about 0.1 eV, so beside a steep edge they take in its tail.", "The rest of the states lies in shells that aren't named, such as most elements' outer s, or in no orbital, as between the atoms. Most metals' empty p shells aren't projected on, so their neighbours' counts and shares take in part of that weight.", "The empty d shells of Ba and Sr are projected on for the shares, and not for the counts.", "The d shells of Ba and Sr are wide enough to take in part of the neighbours' states, so their weight at the Fermi level can be too high.", "These states are calculated without spin–orbit coupling, which would split Au 5d and Ba 5p.", "The remaining notes are on the crystal's structure and ground state.", "r²SCAN can give a metal moments that are too large, or that the real one lacks, and can choose the wrong order."], "structure": {"cell": {"a": 12.304}, "sites": [["Ba", "8c", 0.25, 0.25, 0.25], ["Sr", "24e", 0.2427, 0, 0], ["Rh", "4a", 0, 0, 0], ["Au", "4b", 0.5, 0.5, 0.5]], "relaxed_in": "r²SCAN", "starting_structure": "a calculated one from the Alexandria database"}, "values": {"filled_shells": {"Ba 5p": {"electrons_per_atom": 6.0, "centre_eV": -14.93, "lower_mark_eV": -15.0, "upper_mark_eV": -14.9}, "Rh 4d": {"electrons_per_atom": 9.2, "centre_eV": -1.67, "lower_mark_eV": -1.8, "upper_mark_eV": -1.4}, "Au 5d": {"electrons_per_atom": 9.9, "centre_eV": -4.69, "lower_mark_eV": -4.8, "upper_mark_eV": -4.6}}, "states_at_the_fermi_level_per_eV_per_atom": 0.57, "mean_states_per_eV_per_atom_in_ranges_from_the_fermi_level": {"−1.5 to 0 eV": 0.77, "−0.3 to 0 eV": 0.81, "0 to 0.3 eV": 0.65, "0 to 1.5 eV": 1.23}, "shares_at_the_fermi_level_percent": {"Sr 4d": 46, "Ba 5d": 29, "Rh 4d": 2, "the rest": 23}, "states_at_the_fermi_level_per_eV_per_atom_of_its_element": {"Ba 5d": 0.81, "Sr 4d": 0.44, "Rh 4d": 0.12, "Au 5d": 0.023}}, "ground_state": {"method": "r²SCAN", "program": "our DFT code", "energy_above_hull_meV_per_atom": 29, "magnetic_order": "ferromagnetic"}, "notes_on_the_results": {"notes": ["Within 1.5 eV of the Fermi level the density of states, per eV and atom and averaged over about 0.1 eV, is highest (1.71) at +1.10 eV. Within 1.5 eV of the Fermi level it is lowest (0.46) at −1.00 eV."]}, "run_times": {"this_property": ["Our DFT code, r²SCAN single point with density of states, 4 runs (10 atoms, 10×10×10 k-mesh for the density of states, spin-polarised): from 35 s (5×5×5 k-mesh) to 61 s (8×8×8 k-mesh) on 16 vCPUs (AMD EPYC), summing to 3.2 min.", "Of these, the runs added for the analysis of the shells (methods run: r²SCAN) used 26 vCPU-minutes.", "Of these, the runs added for the analysis of the Fermi level (methods run: r²SCAN) used 26 vCPU-minutes.", "A calculation may also rest on runs that weren't added for it."]}}